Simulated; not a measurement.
{"formula": "KBa2P", "space_group": "R3m", "property": "magnetic ground state among collinear orders", "method": {"name": "r²SCAN+rVV10", "program": "dft", "known_error": "On metals with no moment on V to Ni or in an f shell in our tests, it told rightly whether a magnet has a net moment or is an antiferromagnet in 4 of 7, gave moments to 7 of 18 that have no magnetic order, and made weak magnets' moments several times too large. Its competing phases and elements may have used any of our builds. Put on one zero, their energies agreed within 0.13 meV per atom in nine of ten, but about one magnetic run in fifty ended in another state."}, "notes": ["The moments are spins alone, and a site's is that within a sphere whose radius is about 0.4 of its atom's shortest bond.", "A label such as Ba1 counts that element's sites, in the structure's order.", "The polarisation is averaged over about 0.1 eV."], "caution": "Some of these results are doubtful; see the notes after them.", "structure": {"cell": {"a": 4.644, "c": 35.52}, "sites": [["K", "3a", 0, 0, 0], ["Ba", "3a", 0, 0, 0.2151], ["Ba", "3a", 0, 0, 0.4527], ["P", "3a", 0, 0, 0.834]], "relaxed_in": "r²SCAN+rVV10", "starting_structure": "a calculated one from the Alexandria database"}, "values": {"magnetic_order": "ferromagnetic", "kind_of_order_is_decided_in_this_method": false, "net_moment_μB_per_formula_unit": 0.76, "magnetisation_T": 0.04, "site_moments_μB": {"K": 0.05, "Ba1": 0.03, "Ba2": 0.03}, "spin_polarisation_at_fermi_level_percent": 41, "list_of_orders": [{"order": "parallel spins", "energy_meV_per_magnetic_atom": 0}, {"order": "no moments", "energy_meV_per_magnetic_atom": 6.3}]}, "ground_state": {"method": "r²SCAN+rVV10", "program": "dft", "energy_above_hull_meV_per_atom": 30}, "notes_on_the_results": {"notes": ["By their coarse meshes of k-points, the list's energies can be several meV off.", "The magnetic order is undecided, since no order with opposed spins was tried. The values are for parallel spins. DFT often gives a metal weak moments that the real one lacks, so this one's may not be real.", "This is the lowest state found from two collinear starts. The list's distances and energies, per K or Ba or P atom, are from rougher runs with fewer k-points, on the structure relaxed from parallel spins. With the two compared states relaxed and with the full k-points, the best other state lies 6.3 meV per K or Ba or P atom higher. Most of the moment lies outside the spheres of the atoms that count as magnetic, so these energies aren't couplings between those atoms' spins."]}}